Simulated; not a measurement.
{"subject": "Diffusion of one Ag adatom on bare ZrN(100)", "series": ["Adatoms on bare ZrN(100), in which the adatom changes", "Ag adatoms on bare faces of compounds and semiconductors, in which the substrate changes"], "substrate": "The cell has Zr₃₆N₃₆ and one adatom, in 9.71 × 9.71 Å at 90°, and is 22.4 Å high. The slab was cut from the bulk crystal, with 4 atomic layers. The lowest 2 are held at the bulk's places. Its lattice constants are r²SCAN+rVV10's. The clean slab was relaxed in each semilocal method, also from one random shake, which found nothing lower by over 0.02 eV.", "method": {"r²SCAN+rVV10": "Plane-wave PAW in the DFT code, with a cutoff of 510 eV (the middle of a smooth one), 3 × 3 k-points centred on Γ, Gaussian smearing of 0.15 eV extrapolated to zero, and a dipole correction. Sites and saddles were run without spin, unless a test of each found a lower magnetic state. Each site and saddle is converged to 0.03 eV/Å on DFT's own forces, and each saddle's DFT curvature along its path is negative or nearly zero, unless a doubt says otherwise. Forces had an SCF tolerance of 1e-6 eV an atom, which is looser than the default. Each energy had the default, and the program's search for lower electronic states.", "rev-vdW-DF2": "Converged in the same way in the same cell, with a cutoff of 510 eV. r²SCAN+rVV10's points didn't give its barriers, so it had a search of its own, from those paths.", "RPBE": "Converged in the same way in the same cell, with a cutoff of 510 eV. r²SCAN+rVV10's points didn't give its barriers, so it had a search of its own, from those paths.", "search": "The learned potential PET-MAD-S v1.6.0, corrected to this case's 13 r²SCAN+rVV10 points, proposed the structures. From 6 unlike places it found 2 sites and traced 2 paths between sites. Exchange with the surface's atoms isn't covered. Every energy here is DFT's, but which sites a saddle joins, and the stability of each point in other directions, rest on that corrected potential.", "left_out": "The energies have no zero-point or thermal part, and no spin–orbit coupling. The cell is neutral, and the surface has no defects but those named."}, "known_errors": ["Against 87 measured barriers on flat faces, mostly of metals, r²SCAN+rVV10's median error is 26% (0.08 eV), more often too high than too low, which misses our mark of 20%. Between cases that share an adatom or a substrate and differ by over 0.1 eV, it has the right order in 169 of 186 pairs, with a mean error of 47% of the mean difference. The measurements have errors too, and those of different laboratories sometimes differ severalfold. Only 9 of them aren't on metals (Ge(001), Si(001), TiO2(110), graphene), and there the median error is 31% (0.09 eV), or 26% in PBEsol.", "Against 26 measured adsorption energies of metal atoms, nearly all on metals, r²SCAN+rVV10's median error is 26% (0.53 eV; always guessing the measured median gives 15%), and it binds too strongly in 21. That misses our mark of 10%.", "A harder search from other starts, begun on another potential, was made for 19 random cases of this sort (4 slower ones, on the less symmetric faces above all, had not ended, and may do worse). It changed 1 of 18 barriers by over 0.03 eV (+0.12 eV), and 3 more had a value in only one of the searches. Rearranged structures are only met by chance, and it met one over 0.1 eV below the usual search's lowest in 4 of those cases. In one its lowest site was 0.1 eV (3%) lower.", "Thicker or wider slabs of this sort weren't tried with an adatom."], "meanings": "An adsorption energy is from the clean slab and the free atom, and is negative where the atom binds. A barrier for hopping is the highest saddle on the lowest route that was found from the adatom's lowest site to a copy of it, less that site's energy. A structure counts as rearranged, and not as a site, if an atom of the slab has left its place, or if the adatom lies over 2 Å below where it would touch the slab from above (by covalent radii).", "doubts": ["Some of these results are doubtful; see the notes after them."], "energies_eV": {"barrier for hopping, in the easiest direction": {"r²SCAN+rVV10": 0.083, "rev-vdW-DF2": 0.076, "RPBE": 0.016}, "adsorption energy": {"r²SCAN+rVV10": -2.138, "rev-vdW-DF2": -1.971, "RPBE": -1.495}}, "agreement_between_methods": ["The barrier for hopping spans 0.067 eV among these 3 methods, or 115% of their mean size.", "The adsorption energy spans 0.643 eV among these 3 methods, or 34% of their mean size.", "They agree on the sign of each energy that more than one of them gives."], "rates_per_second": {"about": "At 25, 100, 250 and 400 °C, for crossing one copy of that saddle from the site that its barrier counts from, by transition-state theory with no tunnelling or recrossing. Every method takes r²SCAN+rVV10's prefactors, which treat the adatom alone, on a held slab, as a quantum harmonic oscillator. The prefactors haven't been checked against measurements, and an error of 0.1 eV in a barrier changes a rate 49-fold at 25 °C and 5.6-fold at 400 °C.", "hopping, in the easiest direction": {"prefactor": "1.5e12, 1.5e12, 1.5e12, 1.5e12 (from vibrations of 0.8, 1.1 and 2.7 THz at the site, and 0.6 and 2.8 THz across the saddle)", "note": "The barrier is under 3 kT from 25 °C in rev-vdW-DF2 and RPBE, and from 100 °C in r²SCAN+rVV10. The motion is then no longer by separate hops, and the rate is only a scale.", "r²SCAN+rVV10": "6.0e10, 1.1e11, 2.4e11, 3.6e11", "rev-vdW-DF2": "7.8e10, 1.4e11, 2.8e11, 4.1e11", "RPBE": "8.1e11, 9.2e11, 1.1e12, 1.1e12", "fastest_over_slowest": "14, 8, 4.4, 3.2"}}, "routes_in_r²SCAN+rVV10": {"barrier for hopping, in the easiest direction": "Routes of this height span the whole plane. On the corrected potential one of them has 2 moves, of 2.3 and 2.3 Å, and advances by (-3.2, 0.0) Å."}, "sites_and_saddles_in_r²SCAN+rVV10": {"lowest site": {"nearest_neighbours_A": "2 Zr at 3.01", "height_over_the_clean_slab's_outermost_atom_A": 2.51, "most_displaced_atom_of_the_slab": "N, by 0.12 Å", "adatom's_Bader_charge_e": -0.58, "adatom's_Hirshfeld_moment_muB": 0.0, "change_in_the_work_function_eV": 0.88, "atoms_around_the_adatom_A": "Ag 0.00 0.00 0.00; Zr 0.00 1.60 -2.55; Zr 0.00 -1.60 -2.55; N -1.66 0.00 -2.62; N 1.67 0.00 -2.62; N -1.61 3.23 -2.52; N -1.61 -3.23 -2.52; N 1.62 3.23 -2.52; N 1.62 -3.23 -2.52"}, "saddle of the hop": {"energy_over_the_lowest_site_eV": 0.083, "nearest_neighbours_A": "1 Zr at 2.84", "height_over_the_clean_slab's_outermost_atom_A": 2.64, "most_displaced_atom_of_the_slab": "Zr, by 0.13 Å", "adatom's_Bader_charge_e": -0.58, "adatom's_Hirshfeld_moment_muB": 0.0, "change_in_the_work_function_eV": 0.96, "adatom's_rough_share_of_the_motion_along_the_path": 0.98, "atoms_around_the_adatom_A": "Ag 0.00 0.00 0.00; Zr 0.72 0.73 -2.64; N -0.92 -0.92 -2.76; N 2.36 -0.90 -2.68; N -0.90 2.36 -2.68; Zr 0.72 -2.50 -2.74; Zr -2.50 0.72 -2.74"}}, "in_the_other_searches": {"rev-vdW-DF2": {"lowest site": {"nearest_neighbours_A": "2 Zr at 3.03", "size_of_the_adatom's_moment_muB": 0.0}, "saddle of the easiest hop": {"nearest_neighbours_A": "1 Zr at 2.81", "size_of_the_adatom's_moment_muB": 0.0}}, "RPBE": {"lowest site": {"nearest_neighbours_A": "1 Zr at 3.14, 1 Zr at 3.15", "size_of_the_adatom's_moment_muB": 0.0}, "saddle of the easiest hop": {"nearest_neighbours_A": "1 Zr at 2.95", "size_of_the_adatom's_moment_muB": 0.0}}}, "clean_surface": {"work_function_eV": {"r²SCAN+rVV10": 2.27, "rev-vdW-DF2": 2.72, "RPBE": 2.16}, "top_layer's_d_band_centre_from_the_Fermi_level_eV": {"r²SCAN+rVV10": {"Zr": 1.39}}}, "free_atom": {"moment_muB": {"r²SCAN+rVV10": 1.0, "rev-vdW-DF2": 1.0, "RPBE": 1.0}}, "notes_on_the_results": {"doubts": ["For the lowest site, saddle of the hop and clean slab, the program warned in r²SCAN+rVV10 that some electron density remains in the middle of the vacuum.", "For the lowest site, saddle of the hop and clean slab, the program warned in rev-vdW-DF2 that some electron density remains in the middle of the vacuum.", "For the lowest site, saddle of the hop and clean slab, the program warned in RPBE that some electron density remains in the middle of the vacuum."]}, "run_times": ["r²SCAN+rVV10 relaxation of a clean slab (72 atoms): 314 s on 16 vCPUs (AMD EPYC).", "search for sites and paths on the learned potential PET-MAD-S v1.6.0 (73 atoms): 60 s on 8 vCPUs (Intel Xeon).", "r²SCAN+rVV10 single points that steer the search in the DFT code, 3 runs (73 atoms): 11 to 17 s each on one H100.", "search for sites and paths on the learned potential PET-MAD-S v1.6.0, corrected to the DFT points so far, 10 runs (73 atoms): 61 to 154 s each on 8 vCPUs (AMD EPYC, Intel Xeon).", "r²SCAN+rVV10 points that settle a minimum, and its search for lower states, in the DFT code (73 atoms): 38 s on one H100.", "r²SCAN+rVV10 points that settle a saddle, and its search for lower states, in the DFT code, 2 runs (73 atoms): 41 to 60 s each on one H100.", "r²SCAN+rVV10 single point of a clean slab, with the search for lower states, in the DFT code (72 atoms): 300 s on 16 vCPUs (AMD EPYC).", "r²SCAN+rVV10 states of a free atom in the DFT code (1 atoms): 31 s on 8 vCPUs (AMD EPYC).", "r²SCAN+rVV10 single points for the adatom's vibrations in the DFT code, 2 runs (73 atoms): 24 to 25 s each on one H100.", "rev-vdW-DF2 relaxation of a clean slab, 2 runs (72 atoms): 18 to 188 s each on 16 vCPUs (AMD EPYC).", "rev-vdW-DF2 single point of a clean slab, with the search for lower states, in the DFT code (72 atoms): 168 s on 16 vCPUs (AMD EPYC).", "rev-vdW-DF2 states of a free atom in the DFT code (1 atoms): 23 s on 8 vCPUs (AMD EPYC).", "rev-vdW-DF2 points that settle a minimum, and its search for lower states, in the DFT code, 2 runs (73 atoms): 46 to 48 s each on one H100.", "rev-vdW-DF2 points that settle a saddle, and its search for lower states, in the DFT code, 2 runs (73 atoms): 34 to 65 s each on one H100.", "rev-vdW-DF2 single points that steer the search in the DFT code (73 atoms): 12 s on one H100.", "RPBE relaxation of a clean slab, 2 runs (72 atoms): 15 to 161 s each on 16 vCPUs (AMD EPYC).", "RPBE single point of a clean slab, with the search for lower states, in the DFT code (72 atoms): 232 s on 16 vCPUs (AMD EPYC).", "RPBE states of a free atom in the DFT code (1 atoms): 11 s on 8 vCPUs (AMD EPYC).", "RPBE points that settle a minimum, and its search for lower states, in the DFT code, 2 runs (73 atoms): 31 to 45 s each on one H100.", "RPBE points that settle a saddle, and its search for lower states, in the DFT code (73 atoms): 55 s on one H100.", "RPBE single points that steer the search in the DFT code (73 atoms): 15 s on one H100."]}